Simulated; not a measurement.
{"formula": "LiTlS", "space_group": "P4/nmm", "property": "point defect", "of": {"defect": "S on Tl's site"}, "method": {"name": "HSE06 supercell at one k-point, with the atoms held where r²SCAN+rVV10 left them after a search in PBEsol, and corrected for its size", "program": "VASP 6.6.1, with our DFT code for the band gap and the permittivities, and pydefect 0.10.1 for the correction"}, "notes": ["Charges from +3 to −1 were calculated, in a supercell of 48 atoms whose images lie 11.1 Å apart. There, at one mean-value k-point, away from Γ, VASP relaxed 18 defect structures with PBEsol, and then, with r²SCAN+rVV10, the best at each charge that the defect held. A relaxation stops, often at its first step in the second functional, once it is predicted to gain under 4 meV more in the first or 8 meV in the second, and that gain is counted. One that runs out of steps may have up to 50 meV left. The size correction (after Kumagai and Oba) uses a static permittivity of 12 to 83 by axis.", "The remaining notes are on the crystal's structure and ground state.", "The gap in r²SCAN+rVV10 is typically 20 to 30% too narrow, by our tests.", "With spin–orbit coupling a gap in r²SCAN+rVV10 is usually too narrow, so it needn't be nearer the real one than the gap without."], "caution": "Some of these results are doubtful; see the notes after them.", "values": {"host_band_gap_eV": 1.51, "stable_charges": [1, -1], "transition_levels": [{"charges": "+1/-1", "above_valence_band_eV": 0.63, "below_conduction_band_eV": 0.87}]}, "structure": {"origin_choice": 2, "cell": {"a": 3.919, "c": 8.35}, "sites": [["Li", "2a", 0.75, 0.25, 0], ["Tl", "2c", 0.25, 0.25, 0.3427], ["S", "2c", 0.25, 0.25, 0.8288]], "relaxed_in": "r²SCAN+rVV10", "starting_structure": "a calculated one, made by putting other elements into a structure from the Materials Project or the Crystallography Open Database and relaxing it with the learned potential PET-OMat"}, "ground_state": {"method": "r²SCAN+rVV10", "program": "our DFT code", "energy_above_hull_meV_per_atom": 34, "magnetic_order": "none"}, "notes_on_the_results": {"notes": ["VASP then ran HSE06 on four of the defect's structures and on the perfect cell, with the atoms held. Those are the states that were stable in r²SCAN or might become so, and the hybrid hasn't tested any other charge. The valence-band top is the perfect cell's highest level, moved by r²SCAN's step from its k-point to the true top, and the gap of 1.5 eV is HSE06's by our DFT code. These values leave out spin–orbit coupling, which narrows the ground state's gap by 0.15 eV.", "As the Fermi level rises through the gap, the defect's charge goes from +1 to −1. (+1/−1) lies 0.63 eV above the valence-band top and 0.87 eV below the conduction-band bottom. It takes more than one electron at once (negative U), and there the charge 0 lies 0.59 eV higher.", "Counting from the valence-band top, the study from r²SCAN+rVV10's energies, in the same gap, has (+1/−1) at 0.53 eV.", "At a charge of +1, it has 2 S at 2.10 Å and 4 Li at 2.66 to 3.49 Å, where Tl had 4 S at 3.12 Å and 4 Li at 3.47 Å (of which 2 S are now 3.57 to 3.59 Å away), and lies 1.2 Å off the site. At a charge of −1, it has 1 S at 2.10 Å, where Tl had 4 S at 3.12 Å and 4 Li at 3.47 Å (of which 4 Li are now 5.30 to 5.40 Å away and 4 S are now 4.56 to 4.62 Å away), and lies 2.2 Å off the site.", "At a charge of −1 it has moved so far that it is really an interstitial beside a vacancy. Only the nearest neighbours are listed, so longer bonds may be left out."], "on_the_method": {"known_error": "This sort of defect wasn't checked systematically, but donors' levels deeper than 0.1 eV were 0.3 eV from measured ones on average, and anion vacancies' 0.5 eV."}}, "run_times": {"this_property": ["Our DFT code, r²SCAN single point, 2 runs (6 atoms): 5 s (64 k-points) and 7 s (294 k-points) on 4 vCPUs (Intel Xeon).", "Our DFT code, r²SCAN single point with band energies, 4 runs (6 atoms): from 5 s (64 k-points, bands at 20 k-points) to 8 s (64 k-points, bands at 64 k-points) on 4 vCPUs (Intel Xeon), summing to 24 s.", "Our DFT code, HSE06 single point with band energies (6 atoms, 128 k-points, bands at 4 k-points): 35 s on 16 vCPUs (Intel Xeon).", "Our DFT code, r²SCAN DFPT Γ-point phonons, permittivity and Born charges with their ground state (6 atoms, 128 k-points, further k-points of its own for the field's response): 31 s on 16 vCPUs (Intel Xeon).", "Our DFT code, r²SCAN DFPT Γ-point phonons with their ground state (6 atoms, 432 k-points): 33 s on 16 vCPUs (Intel Xeon).", "pydefect, finite-size charge corrections, 22 runs: 2 to 4 s each on 4 vCPUs (AMD EPYC), summing to 52 s.", "Its runs, timed or not, include those on the perfect crystal, and the semilocal search for the defect's structures."]}}